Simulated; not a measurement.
{"formula": "Y2Pd3Ge4", "space_group": "Cmce", "property": "Bader charges", "method": {"name": "r²SCAN, with Bader's analysis of the density", "program": "our DFT code", "known_error": "In our tests on over 100 crystals, our DFT code's and VASP's mean charges of an element differed by 0.01 e in the median, and by about 0.3 e at most, in perchlorates, where our DFT code's match a calculation with all the electrons."}, "notes": ["Sites are numbered by element in the order of the structure's list, and are given only where an element's atoms differ by 0.05 e or more.", "A Bader charge is not an oxidation state: in a salt it's usually smaller, and in an alloy it also counts how the atoms share the space.", "Our own script averages the atoms' charges, and gives any maximum of the density on a bond between two like atoms of a non-metal or metalloid to those atoms.", "Electrons between the atoms, as in an electride, count as an atom's unless the density has a maximum there."], "values": {"mean_charges_e": {"Y": 1.66, "Pd": -0.68, "Ge": -0.32}, "charges_of_unlike_sites_e": {"Pd1": -0.72, "Pd2": -0.66, "Ge1": -0.42, "Ge2": -0.23}, "mean_basin_volumes_Å3": {"Y": 15.5, "Pd": 18.9, "Ge": 18.6}}, "structure": {"cell": {"a": 5.775, "b": 15.001, "c": 7.487}, "sites": [["Y", "8f", 0, 0.109, 0.4106], ["Pd", "4a", 0, 0, 0], ["Pd", "8e", 0.25, 0.275, 0.25], ["Ge", "8e", 0.25, 0.4425, 0.25], ["Ge", "8f", 0, 0.1808, 0.0289]], "relaxed_in": "r²SCAN", "starting_structure": "a calculated one from the Alexandria database"}, "ground_state": {"method": "r²SCAN", "program": "our DFT code", "energy_above_hull_meV_per_atom": 61, "magnetic_order": "none"}, "run_times": {"this_property": ["Our DFT code, r²SCAN single point with Bader charges (18 atoms, 320 k-points): 40 s on 16 vCPUs (Intel Xeon)."]}}